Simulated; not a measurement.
{"formula": "La2TeS2", "space_group": "P-3m1", "property": "electric field gradients and quadrupole couplings", "method": {"name": "r²SCAN+rVV10", "program": "dft", "known_error": "In our tests on 74 crystals, 83 quadrupole couplings of various elements lay typically 10% from the measured ones, and within 25% four times in five, though small ones can be far off."}, "notes": ["The gradients are for atoms at rest. Vzz is the tensor's principal value of largest size. A coupling is the size of eQVzz/h, for the isotope's tabulated quadrupole moment Q (Stone, IAEA, INDC(NDS)-0833, 2021).", "Spin–orbit coupling is left out, which can move the gradients at and beside Te. In our tests it moved some heavy elements' by next to nothing, and Bi's in Bi₂Se₃ by over half.", "The remaining notes are on the crystal's structure and ground state.", "The gap in r²SCAN+rVV10 is typically 20 to 30% too narrow, by our tests."], "values": {"sites": {"La": {"Vzz_1e21_V_per_m2": 3.24, "asymmetry": 0.0, "Vzz_axis": "along c (towards a neighbouring S)", "isotope": "139La", "quadrupole_coupling_size_MHz": 16.2, "highest_NQR_line_MHz": 3.46}, "Te": {"Vzz_1e21_V_per_m2": -0.96, "asymmetry": 0.0}, "S": {"Vzz_1e21_V_per_m2": -0.62, "asymmetry": 0.0, "isotope": "33S", "quadrupole_coupling_size_MHz": 1.03, "highest_NQR_line_MHz": 0.517}}}, "structure": {"cell": {"a": 4.72, "c": 7.802}, "sites": [["La", "2d", "1/3", "2/3", 0.2658], ["Te", "1a", 0, 0, 0], ["S", "2d", "1/3", "2/3", 0.6365]], "relaxed_in": "r²SCAN+rVV10", "starting_structure": "a guess, made by putting other elements into another crystal's structure, and relaxing or resizing it with learned potentials"}, "ground_state": {"method": "r²SCAN+rVV10", "program": "dft", "energy_above_hull_meV_per_atom": 0, "magnetic_order": "none"}, "run_times": {"this_property": ["r²SCAN+rVV10 single point with electric field gradients (5 atoms, 288 k-points): 6 s on 4 vCPUs (AMD EPYC)."]}}